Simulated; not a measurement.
{"step": "Rh(hfac)(CO)2* → Rh(CF3C(O)CC(CF3)O)(CO)2* + H*", "covered_by": "H*, 12 in the cell, or 7.6 a nm²", "abbreviations": {"hfac": "hexafluoroacetylacetonate, C5HO2F6"}, "face": "Rh(111)", "about": "Part of a network of reactions for the thermal atomic layer deposition of Rh on itself. The slab was cut from the crystal at rev-vdW-DF2's lattice (a = 3.811 Å), and is 6.6 Å thick, with its lowest 50% of atoms held. In rev-vdW-DF2's tests of this slab with Cl, CO and an adatom, a finer k-mesh than the energies' moved an energy of adsorption by up to 0.01 eV (0.6%), a wider cell (where the site was the same) by 0.04 eV (2.1%), and more held layers by 0.06 eV (3.0%), where the percentages are of those energies' mean size. The clean slab has no moment in rev-vdW-DF2, but r²SCAN+rVV10 has a magnetic state that is 3 meV an atom lower, which isn't used.", "method": "Plane-wave PAW DFT in our DFT code. rev-vdW-DF2 made the structures and vibrations, from starts that learned potentials proposed, and r²SCAN+rVV10, optB88-vdW and RPBE are single points on those structures. optB88-vdW is close kin to rev-vdW-DF2, so their agreement shows little. RPBE has no dispersion, so it binds large fragments too weakly, to the slab and to each other. A star marks what is adsorbed. Energies are electronic, with no zero-point energy unless they say so. PET-MAD ran with D3 dispersion. The slab is Rh100, with its lowest 50 atoms held, in a cell of 1.57 nm² by 25 Å, with a dipole correction. Its k-mesh is 2×2 shifted for structures and 3×3 for energies, which are extrapolated from a Gaussian smearing of 0.2 eV. Each energy had a search for lower electronic states. rev-vdW-DF2's also tested for a magnet, and the other methods have spin only where it found one. In a bond or a structure the slab's atoms are marked (s) and the layer's (l), and z is from the slab's highest atom under the layer alone. Atoms count as bonded within 1.22 times the sum of their covalent radii plus 0.1 Å, and hollows of different stacking aren't told apart. Wavenumbers are with the slab held still, so by the reduced mass the stretch of a bond to one of its atoms is too low, by up to about half where that atom is much the lighter. The layer is held still too, so the stretch of a heavy atom's bond to one of its light atoms can be several times too low. The layer's copies are spectators, and whatever the equation names is added to them. Every structure has that same count, which stay whole on the slab but are arranged anew, and its energy is taken against the layer alone, as its own search arranged it, which needn't be the lowest way. What is added can squeeze the spectators into the rest of a small cell, which can cost more than on a wide face at this coverage. Only a metal atom that is added, bare or in a complex, may bond to spectators, and not if one of its ligands is their like. Any other bond to one counts as another species, and so as another step. Whether such a layer would form, or last at a process's temperature, isn't tested here. Each reactant and product is at its lowest found, in a cell of its own with the whole layer. But Rh(hfac)(CO)2* was sought by landing the free molecule, so a lower form may lie behind a barrier. A path may pass through such a form, and the values still count from the given one.", "the_layer_alone_in_rev-vdW-DF2": {"copies_by_their_bonds": {"H to 3 Rh": 12}}, "search": "The learned potential PET-MAD began 18 scans and 40 guesses with the bonds half made, tried tops in 64 further arrangements of the spectators, and refined the lowest. DFT tried 3 of its lowest paths, and a lower one may exist. Moves between sites, of the spectators too, are taken to be faster than the step.", "known_errors": ["Against 15 barriers of small molecules on Ru, Rh, Ir and NiAl, derived from measurements (three are those of functionals that match molecular beams, one of them RPBE), the mean absolute error was 0.41 eV (46% of the mean size) in rev-vdW-DF2, 0.50 (55%) in r²SCAN+rVV10, 0.35 (39%) in optB88-vdW and 0.16 (18%) in RPBE. On average rev-vdW-DF2 put the 7 from the gas 0.56 eV (77%) too low, the 5 splittings on the surface 0.29 eV (31%) too low and the 3 recombinations 0.28 eV (22%) too high. In rev-vdW-DF2, 29 differences between them of over 0.2 eV (0.87 on average) were 58% off, and 86% had the right sign. So rev-vdW-DF2 missed our pass mark (0.2 eV and 25%, with differences under 50% off and 85% right in sign). RPBE met it. Trends between faces are barely tested. No measured case had a halogen, a precursor or a large ligand, or was on Mo or a silicide.", "In all 26 whole reactions that were checked against tabulated enthalpies (of metal halides, carbonyls and RuO₄), all four methods put the way from the gaseous precursor to the film too far uphill, by a mean 1.6 to 1.9 eV a molecule (47% to 57% of the mean size). Their spread doesn't show this error, and how it's shared among the steps is unknown.", "That check is of clean faces. Among spectators only two values were checked, water's binding among O on Ru and CO's barrier to burning among O on Rh (with 0.44 of a layer, against the measured 0.5), and the mean absolute error was 0.18 eV (20% of the mean size) in rev-vdW-DF2, 0.33 (37%) in r²SCAN+rVV10, 0.18 (21%) in optB88-vdW and 0.27 (30%) in RPBE. These are too few for a pass.", "A lower arrangement may exist. A fragment that is no step's reactant has seldom had such a start.", "Of 161 random states and tops on covered faces, a search twice as long from another seed found one lower by over 0.1 eV for 29 (18%), by 1.12 eV at most, and only a higher one for 25. It found one for 1 of the 2 that had none.", "In 14 random cases with no spin in the narrower cells, VASP's r²SCAN+rVV10 gave the saddles' heights over their two ends within 0.008 eV of this program's on average (1.0% of their mean size), and 0.04 eV at worst."], "outcome": "The top is a saddle that was converged on DFT's forces, with a negative curvature along its mode. DFT relaxations from its two sides gave the structures before and after it. Those could stop at 0.05 eV/Å, so either may be a shelf and no true minimum.", "top_above_the_reactants_eV": {"covered": {"rev-vdW-DF2": 1.35, "r²SCAN+rVV10": 1.43, "optB88-vdW": 1.48, "RPBE": 1.3, "range": "0.18 eV, 13% of their mean size (0.13 eV without RPBE)"}, "clean": {"rev-vdW-DF2": 1.36, "r²SCAN+rVV10": 1.48, "optB88-vdW": 1.49, "RPBE": 1.28}}, "top_above_the_free_molecule_eV": {"covered": {"rev-vdW-DF2": -1.72, "r²SCAN+rVV10": -2.46, "optB88-vdW": -1.61, "RPBE": 1.31, "range": "3.77 eV, 212% of their mean size (0.85 eV without RPBE)", "signs": "differ, but only by RPBE's"}, "clean": {"rev-vdW-DF2": -2.02, "r²SCAN+rVV10": -2.78, "optB88-vdW": -1.92, "RPBE": 0.88}}, "rise_of_the_top_from_the_clean_face_eV": {"rev-vdW-DF2": 0.3, "r²SCAN+rVV10": 0.31, "optB88-vdW": 0.31, "RPBE": 0.44, "range": "0.14 eV, 41% of their mean size (0.01 eV without RPBE)", "signs": "agree"}, "entrance": "PET-MAD pressed the molecule through the layer onto the slab and lifted it off in several ways, and DFT relaxed only the highest point of the lowest one or two, with the height of its centre held and springs that keep its bonds from stretching far, which can raise it. A point whose layer then moved by over 0.8 Å is passed over, so the easiest way in may be lower. It lay 3.4 Å from the slab, and at -0.72 eV against the free molecule in rev-vdW-DF2. So no clear barrier over the gas was seen, but the potential may hide one further in.", "rates": {"about": "By transition-state theory, at kT/h over the highest in free energy of the top and the two sides, with no tunnelling, diffusion or count of equivalent paths. Where two fragments meet, a constant is per site, and is to be multiplied by both coverages. The adsorbate's atoms vibrate harmonically on a rigid slab, with imaginary modes and those under 50 cm⁻¹ raised to that, which understates the entropy of what is loosely bound. They leave out the layer's own vibrations and the entropy of its arrangements. The products apart have no energy here, so no rise to them is counted.", "°C": [200, 300, 400], "forward": {"rev-vdW-DF2_zero_point_change_to_the_top_eV": -0.17, "rev-vdW-DF2_prefactor_over_the_top_at_300_°C_per_s": "1.8e+13", "log10_rate_constant_per_s": {"rev-vdW-DF2": [0.7, 2.9, 4.6], "r²SCAN+rVV10": [-0.2, 2.2, 3.9], "optB88-vdW": [-0.8, 1.7, 3.5], "RPBE": [1.2, 3.4, 4.9], "range": [2.0, 1.7, 1.4], "range_without_RPBE": [1.5, 1.2, 1.1]}}, "from_the_gas": {"about": "Of an ideal gas that is trapped at every collision, and then either leaves or takes this step, on 15 sites a nm². It assumes a free way to where the path begins, which may be a ready hole in the layer, so the real chance may be orders of magnitude lower.", "collisions_per_site_and_s_at_10_Pa": [4200.0, 3800.0, 3500.0], "log10_chance_per_collision_if_the_way_in_is_free": {"rev-vdW-DF2": [0.0, 0.0, 0.0], "r²SCAN+rVV10": [0.0, 0.0, 0.0], "optB88-vdW": [0.0, 0.0, 0.0], "RPBE": [-18.6, -16.4, -14.8], "range": [18.6, 16.4, 14.8], "range_without_RPBE": [0.0, 0.0, 0.0]}}}, "in_rev-vdW-DF2": {"apart": {"Rh(hfac)(CO)2*": "Rh to 3 Rh; C to 1 Rh (×5); O to 1 Rh", "H*": "H to 3 Rh"}, "along_the_path": {"before": {"eV_against_the_top_on_the_structures_mesh": -1.35, "parting_C8–H9_Å": 1.09, "bonded": "Rh to 3 Rh; C to 1 Rh (×5)"}, "top": {"eV_against_the_top_on_the_structures_mesh": 0.0, "parting_C8–H9_Å": 1.6, "bonded": "Rh to 3 Rh; C to 1 Rh (×3); O to 1 Rh; C to 2 Rh; H to 1 Rh"}, "after": {"eV_against_the_top_on_the_structures_mesh": -0.66, "parting_C8–H9_Å": 2.97, "bonded": "Rh to 3 Rh; C to 1 Rh (×3); O to 1 Rh; C to 2 Rh; H to 3 Rh"}}, "at_the_top": {"bonds_to_the_slab_Å": {"Rh1–Rh(s)": [2.62, 2.63, 2.76], "C2–Rh(s)": [1.96], "C4–Rh(s)": [1.99], "O6–Rh(s)": [2.19], "C7–Rh(s)": [2.09], "C8–Rh(s)": [2.06, 2.19], "H9–Rh(s)": [1.62]}, "own_bonds_Å": {"Rh1–C2": 2.0, "C2–O3": 1.18, "Rh1–C4": 2.0, "C4–O5": 1.18, "Rh1–O6": 2.32, "O6–C7": 1.38, "C7–C8": 1.55, "C8–C10": 1.46, "Rh1–O11": 2.08, "C10–O11": 1.25, "C10–C12": 1.55, "C12–F13": 1.35, "C12–F14": 1.36, "C12–F15": 1.34, "C7–C16": 1.54, "C16–F17": 1.35, "C16–F18": 1.36, "C16–F19": 1.36}, "bader_charge_e": -0.87, "bader_charges_e": {"Rh1": 0.6, "C2": 0.83, "O3": -1.07, "C4": 0.85, "O5": -1.07, "O6": -0.96, "C7": 0.5, "C8": -0.21, "C10": 0.85, "O11": -1.02, "C12": 1.79, "F13": -0.62, "F14": -0.63, "F15": -0.61, "C16": 1.74, "F17": -0.63, "F18": -0.64, "F19": -0.61}, "work_function_eV": {"the_layer_alone": 5.48, "with_it": 5.83}, "wavenumbers_cm-1": "849i 31 40 53 59 63 67 74 78 92 111 141 144 156 197 205 214 227 230 246 251 310 342 366 385 399 402 410 436 451 467 474 494 503 507 513 563 569 610 678 689 737 759 841 915 990 1050 1055 1082 1109 1141 1175 1229 1466 1800 1814 1869", "to_the_nearest_spectators_Å": ["H9–H(l) 2.64", "F18–H(l) 2.76", "O5–H(l) 3.05"], "structure_Å": "Rh1 0.00 0.00 2.17; C2 -0.46 -1.93 1.94; O3 -0.67 -2.72 2.78; C4 -1.90 0.63 2.10; O5 -2.72 0.76 2.94; O6 2.27 -0.46 2.03; C7 2.96 0.73 1.91; C8 2.08 1.98 1.66; H9 3.14 3.17 1.52; C10 1.28 2.41 2.81; O11 0.43 1.66 3.34; C12 1.46 3.77 3.54; F13 2.72 4.25 3.43; F14 0.61 4.70 3.02; F15 1.18 3.63 4.84; C16 3.96 0.84 3.07; F17 4.82 -0.19 3.10; F18 4.68 1.99 3.04; F19 3.28 0.84 4.26; Rh(s) -0.28 -1.49 0.04; Rh(s) -1.65 0.90 0.15; Rh(s) 1.06 1.00 -0.01; Rh(s) 2.43 -1.39 0.06; Rh(s) 3.79 0.86 -0.01; Rh(s) 2.44 3.23 0.06; H(l) 5.12 4.82 0.96; H(l) 6.46 2.44 0.97; H(l) -4.29 2.47 0.96"}}, "run_times": ["a search for a fragment's layers with the learned potential PET-MAD (137 atoms): 1,607 s on 16 vCPUs (AMD EPYC).", "anneals by molecular dynamics, and relaxations with a learned potential, and not DFT (112 atoms): 58 s on one shared H100.", "relaxations with a learned potential, and not DFT (112 atoms): 1 s on one shared H100.", "rev-vdW-DF2 relaxation of a slab in our DFT code, 4 runs (112 atoms): 64 to 84 s each on 16 vCPUs (AMD EPYC).", "rev-vdW-DF2 single point on a slab in our DFT code, with a search for lower electronic states, 3 runs (112 atoms): 107 to 736 s each on 16 vCPUs (AMD EPYC, Intel Xeon).", "a search for a fragment's poses with the learned potential PET-MAD (119 atoms): 3,265 s on 16 vCPUs (Intel Xeon).", "a search for a step's saddles with the learned potential PET-MAD, 2 runs (119 to 131 atoms): 797 to 1,305 s each on 16 vCPUs (AMD EPYC).", "a search for a fragment's poses among spectators with the learned potential PET-MAD (131 atoms): 2,152 s on 16 vCPUs (Intel Xeon).", "rev-vdW-DF2 search for a saddle and its ends in our DFT code, with the learned potential PET-MAD choosing the steps (131 atoms): 5,236 s on 16 vCPUs (Intel Xeon).", "r²SCAN+rVV10 single point on a slab in our DFT code, with a search for lower electronic states, 2 runs (112 to 131 atoms): 279 to 891 s each on 16 vCPUs (AMD EPYC, Intel Xeon).", "optB88-vdW single point on a slab in our DFT code, with a search for lower electronic states, 2 runs (112 to 131 atoms): 93 to 192 s each on 16 vCPUs (AMD EPYC, Intel Xeon).", "RPBE single point on a slab in our DFT code, with a search for lower electronic states, 2 runs (112 to 131 atoms): 67 to 89 s each on 16 vCPUs (AMD EPYC).", "a run of our DFT code that needed more memory (131 atoms): 1,139 s on 16 vCPUs (Intel Xeon).", "rev-vdW-DF2 single point on a slab in our DFT code, with a search for lower electronic states (131 atoms): 409 s on 32 vCPUs (AMD EPYC).", "rev-vdW-DF2 force constants of an adsorbate by finite differences in our DFT code, 4 runs (131 atoms): 1,018 to 1,995 s each on 16 vCPUs (AMD EPYC, Intel Xeon)."]}